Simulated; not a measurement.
{"formula": "Ba2BiV3O11", "space_group": "P2_1/c", "property": "band gap under pressure", "method": {"name": "r²SCAN, from cells of slightly less and more volume with the shape and atoms relaxed, at 0 K", "program": "dft", "known_error": "In our tests of r²SCAN on nine mostly stiff crystals without moments, the gap's dE/d ln V was on average 1.0 eV from the measured one and its dE/dP 7 meV per GPa, though a soft crystal's error per GPa can be many times that."}, "notes": ["The slopes leave out spin–orbit coupling, which can change them.", "The remaining notes are on the crystal's structure and ground state.", "A real form can lie above another if it is made at high pressure or temperature. DFT can also misrank two forms, as r²SCAN puts rutile above anatase, and hcp Co above bcc.", "With spin–orbit coupling a gap in r²SCAN is usually too narrow, so it needn't be nearer the real one than the gap without."], "caution": "Some of these results are doubtful; see the notes after them.", "values": {"gap_slope_with_pressure_meV_per_GPa": -17.8, "gap_slope_with_log_volume_eV": 0.99, "least_direct_gap_slope_with_log_volume_eV": null, "hydrostatic_bulk_modulus_GPa": 55.8}, "structure": {"cell": {"a": 5.706, "b": 7.755, "c": 24.716, "beta": 103.13}, "sites": [["Ba", "4e", 0.114, 0.265, 0.3662], ["Ba", "4e", 0.2259, 0.7565, 0.9737], ["Bi", "4e", 0.5073, -0.0016, 0.7455], ["V", "4e", 0.0595, 0.7664, 0.2986], ["V", "4e", 0.3169, 0.016, 0.5913], ["V", "4e", 0.3502, 0.0234, 0.0922], ["O", "4e", 0.1716, 0.5414, 0.8208], ["O", "4e", 0.0485, 0.549, 0.0556], ["O", "4e", 0.0866, 0.5612, 0.5589], ["O", "4e", 0.0712, 0.6315, 0.3513], ["O", "4e", 0.2397, 0.2888, 0.2422], ["O", "4e", 0.2416, 0.699, 0.2538], ["O", "4e", 0.3344, 0.2543, 0.0837], ["O", "4e", 0.3285, 0.557, 0.1572], ["O", "4e", 0.4757, 0.0738, 0.4379], ["O", "4e", 0.4322, 0.5537, 0.6582], ["O", "4e", 0.4484, 0.0469, 0.9422]], "relaxed_in": "r²SCAN", "starting_structure": "a measured one from the Crystallography Open Database"}, "ground_state": {"method": "r²SCAN", "program": "dft", "energy_above_hull_meV_per_atom": 14, "band_gap_eV": 3.38, "band_gap_with_spin_orbit_eV": 3.21, "magnetic_order": "none"}, "notes_on_the_results": {"notes": ["With 2% less and more volume (steps of 0.02 in ln V), and the shape and atoms relaxed, the pressure changes by +1.20 and −1.04 GPa, which is a bulk modulus of 55.8 GPa. Each 1% of volume changes a by 0.46%, b by 0.18% and c by 0.37%, and the angles too.", "The r²SCAN gap changes by −16 meV when squeezed and by +23 meV when stretched, so dE/d ln V is 0.99 eV and dE/dP is −17.8 meV per GPa.", "The least direct gap changes by −14 meV when squeezed and by +24 meV when stretched. Those make no single slope. The squeezed side alone gives a dE/d ln V of 0.72 eV and the stretched side 1.18, and neither counts as a result.", "A slope of under 1 eV in the volume is within the method's error, so even its sign is unsure.", "The remaining notes are on the crystal's structure and ground state.", "The crystal's relaxation moved far from the starting structure.", "The crystal lies 14 meV per atom above another structure of this formula, one from the Materials Project in space group P2_1/c too but with its atoms arranged differently.", "The ground state's band edges weren't searched for again with spin–orbit coupling, so its gap with that may be too wide.", "Without spin–orbit coupling, a wide gap in r²SCAN of an oxide of Bi is typically within about 10% of the measured edge of absorption."]}, "run_times": {"this_property": ["r²SCAN relaxation in a fixed cell, 7 runs (68 atoms, 40 k-points): from 81 s (4 steps) to 3.8 min (8 steps) on 16 vCPUs, summing to 17 min.", "r²SCAN single point with band energies, 3 runs (68 atoms, 12 k-points, bands at 33 k-points): 47 to 55 s each on 16 vCPUs (Intel Xeon), summing to 2.6 min.", "Together these used 5.3 vCPU-hours."]}}